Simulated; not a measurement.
{"formula": "NH4CdPO4·H2O", "space_group": "Pnma", "property": "electric field gradients and quadrupole couplings", "method": {"name": "r²SCAN+rVV10", "program": "dft", "known_error": "In our tests on 74 crystals, 83 quadrupole couplings of various elements lay typically 10% from the measured ones, and within 25% four times in five, though small ones can be far off."}, "notes": ["The gradients are for atoms at rest. Vzz is the tensor's principal value of largest size. A coupling is the size of eQVzz/h, for the isotope's tabulated quadrupole moment Q (Stone, IAEA, INDC(NDS)-0833, 2021). A site's number counts its element's sites in the structure's order.", "Our tests had no ²H, and no ¹⁴N in a molecule. Where water or a CH₃, NH₃ or NH₄ group turns, a measured coupling is an average, and can be far smaller.", "The remaining notes are on the crystal's structure and ground state.", "The gap in r²SCAN+rVV10 is typically 20 to 30% too narrow, by our tests."], "caution": "Some of these results are doubtful; see the notes after them.", "values": {"sites": {"N": {"Vzz_1e21_V_per_m2": 1.08, "asymmetry": 0.76, "Vzz_axis": "along b", "isotope": "14N", "quadrupole_coupling_size_MHz": 0.532, "highest_NQR_line_MHz": 0.5}, "H1": {"Vzz_1e21_V_per_m2": 2.32, "asymmetry": 0.04, "isotope": "2H", "quadrupole_coupling_size_MHz": 0.161, "highest_NQR_line_MHz": 0.122}, "H2": {"Vzz_1e21_V_per_m2": 2.33, "asymmetry": 0.04, "isotope": "2H", "quadrupole_coupling_size_MHz": 0.161, "highest_NQR_line_MHz": 0.122}, "H3": {"Vzz_1e21_V_per_m2": 3.04, "asymmetry": 0.01, "isotope": "2H", "quadrupole_coupling_size_MHz": 0.21, "highest_NQR_line_MHz": 0.158}, "H4": {"Vzz_1e21_V_per_m2": 3.53, "asymmetry": 0.08, "isotope": "2H", "quadrupole_coupling_size_MHz": 0.244, "highest_NQR_line_MHz": 0.188}, "Cd": {"Vzz_1e21_V_per_m2": -2.42, "asymmetry": 0.1}, "P": {"Vzz_1e21_V_per_m2": -1.85, "asymmetry": 0.88}, "O1": {"Vzz_1e21_V_per_m2": -12.0, "asymmetry": 0.88, "isotope": "17O", "quadrupole_coupling_size_MHz": 7.4, "highest_NQR_line_MHz": 2.0}, "O2": {"Vzz_1e21_V_per_m2": 8.74, "asymmetry": 0.15, "isotope": "17O", "quadrupole_coupling_size_MHz": 5.41, "highest_NQR_line_MHz": 1.62}, "O3": {"Vzz_1e21_V_per_m2": 7.53, "asymmetry": 0.01, "isotope": "17O", "quadrupole_coupling_size_MHz": 4.66, "highest_NQR_line_MHz": 1.4}, "O4": {"Vzz_1e21_V_per_m2": 7.94, "asymmetry": 0.27, "isotope": "17O", "quadrupole_coupling_size_MHz": 4.91, "highest_NQR_line_MHz": 1.45}}}, "structure": {"cell": {"a": 17.821, "b": 5.782, "c": 4.915}, "sites": [["N", "4c", 0.0131, 0.25, 0.247], ["H", "4c", 0.4816, 0.25, 0.0735], ["H", "4c", 0.4791, 0.25, 0.4261], ["H", "8d", 0.0456, 0.1034, 0.2451], ["H", "8d", 0.1479, 0.1161, 0.8212], ["Cd", "4c", 0.235, 0.25, 0.3682], ["P", "4c", 0.3547, 0.25, 0.79], ["O", "4c", 0.1412, 0.25, 0.7015], ["O", "4c", 0.335, 0.25, 0.0905], ["O", "4c", 0.4404, 0.25, 0.7521], ["O", "8d", 0.1796, 0.5356, 0.141]], "relaxed_in": "r²SCAN+rVV10", "starting_structure": "a calculated one from the Materials Project"}, "ground_state": {"method": "r²SCAN+rVV10", "program": "dft", "energy_above_hull_meV_per_atom": 0, "magnetic_order": "none"}, "notes_on_the_results": {"notes": ["By Löwdin's projections, N's p orbital along the axis of Vzz holds 1.39 electrons, and the two across it 1.43 each on average. These counts move charge from anions to cations, so they compare only between sites with like neighbours, and to about 0.03 electron. In our tests an imbalance of under 0.2 electron followed the gradient poorly.", "Where the asymmetry is near 1, Vzz's sign and axis say little."]}, "run_times": {"this_property": ["r²SCAN+rVV10 single point with electric field gradients (56 atoms, 100 k-points): 30 s on 16 vCPUs (AMD EPYC).", "r²SCAN+rVV10 single point (56 atoms, 100 k-points): 32 s on 16 vCPUs (AMD EPYC).", "Together these used 17 vCPU-minutes."]}}